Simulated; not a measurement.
{"formula": "NaPd5As2", "space_group": "Immm", "property": "optical response and colour of a metal", "method": {"name": "r²SCAN", "program": "dft", "known_error": "In our tests on 21 metals, its reflectance near 633 nm missed the measured one by 4 percentage points in the median, but by 19 to 28 in copper, TiN and AuAl₂, and in an earlier test by 38 in VN."}, "notes": ["The spectrum is that of independent particles, without local fields or spin–orbit coupling. The free electrons' damping isn't calculated, but taken as 0.1 eV. The transitions between bands are smeared by 0.1 eV, and their lifetimes, which would smooth peaks and dips, are left out.", "A reflectance is a flat surface's at normal incidence, and the colour is that of its mirror reflection in daylight. They and ε are means over polarisations. The film is free-standing and has that mean ε, and the sunlight is AM1.5G. The sphere is far smaller than the wavelength, and a value for a range is a mean over photon energy.", "The lowest plasmon is taken as the first energy at which ε₁ rises through zero with an ε₂ under 2, or under 5 if that zero is sharp. The strongest peak of energy loss can lie far higher. Over 8 eV ε₁ often grazes zero, so the plasmon can be many eV wide, and another zero could have counted. Its energy hasn't been tested against measurement."], "values": {"unscreened_plasma_energy_of_free_electrons_eV": 3.61, "least_unscreened_plasma_energy_over_polarisations_eV": 2.9, "polarisation_of_plasmon_and_onset": "along b", "lowest_plasmon_eV": 14.6, "interband_onset_eV": null, "reflectance_percent": {"450 nm": 47, "550 nm": 51, "633 nm": 54, "650 nm": 55}, "permittivity_at_633_nm": {"ε1": -3.5, "ε2": 15}, "interband_ε2": {"0.5 eV": 68, "0.75 eV": 30, "1 eV": 28, "1.25 eV": 22, "1.5 eV": 20, "2 eV": 14, "3 eV": 10, "5 eV": 4.1}, "plasmonic_quality_−ε1/ε2_at_633_nm": 0.24, "colour_CIELAB": {"L*": 77, "a*": 1, "b*": 4, "C*": 4}, "sunlight_absorbed_by_an_opaque_piece_percent": 42, "daylight_through_a_10_nm_film_percent": 32, "width_of_hyperbolic_range_eV": 0.0, "absorption_of_a_small_sphere_in_water_um2_per_um3": {"400 to 700 nm": 22, "700 to 1350 nm": 6.3}, "mean_interband_ε2_from_800_to_2500_nm": 29}, "structure": {"cell": {"a": 3.97, "b": 7.261, "c": 9.609}, "sites": [["Na", "2a", 0, 0, 0], ["Pd", "2d", 0.5, 0, 0.5], ["Pd", "8l", 0, 0.1922, 0.3481], ["As", "4j", 0.5, 0, 0.2481]], "relaxed_in": "r²SCAN", "starting_structure": "a calculated one from the Alexandria database"}, "ground_state": {"method": "r²SCAN", "program": "dft", "energy_above_hull_meV_per_atom": 15, "magnetic_order": "none"}, "notes_on_the_results": {"notes": ["The free electrons' plasma energy is 3.61 eV (2.9 along a, 4.3 along b and 3.4 along c). The plasmon is given for light polarised along b, where the crystal conducts best. That polarisation's ε₁ first rises through zero at 5.39 eV, but with an ε₂ of 4.4 that is too damped to count as a plasmon. With such a loss a zero counts only if its width is under a fifth of its energy, and this one's width is more than that energy. The lowest zero that is sharp, or has little loss, is the plasmon at 14.60 eV.", "For light polarised along b, the ε₂ of the transitions between bands is already over 1 at 0.3 eV, the lowest energy that is looked at, so no onset is given. A clear window, in which it stays under 1 just above the plasmon, is looked for only where the plasmon lies under 5 eV.", "At 633 nm, depending on the polarisation, it reflects 52% along a, 57% along b and 53% along c, a contrast of 5 points.", "The absorption of a small sphere of it in water has no strong, clear peak between 0.5 and 5 eV, but rises to 79 μm² per μm³ by 5 eV. The sphere's plasmon needs ε₁ near −3.5 and a small ε₂.", "From 4.45 eV to 5.44 eV, ε₁ is negative for one polarisation and positive for another, and that is the widest of several such stretches. But to count as hyperbolic it has to be larger in size than ε₂ in both, and no such range is 0.05 eV wide. Within that stretch it comes nearest at 4.96 eV, where ε is −0.86 + 4.6i along a, −1.1 + 4.6i along b and 0.84 + 3.5i along c."]}, "run_times": {"this_property": ["r²SCAN single point with independent-particle optics (8 atoms, 540 k-points, 270-point k-mesh for the optics, 132 bands, k·p interpolation between the k-points): 1.9 min on 4 vCPUs (Intel Xeon)."]}}